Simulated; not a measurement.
{"formula": "CuAu3", "space_group": "Pm-3m", "property": "orbital make-up of the electronic states", "method": {"name": "r²SCAN, with Löwdin's projections of the states", "program": "our DFT code", "known_error": "In our tests on 61 crystals, our DFT code and VASP agreed within 0.05 eV on a centre and 1 point on a share nine times in ten, but another choice of orbitals often changes a share by 10 to 60% of itself, and typically moves a centre by 0.1 eV, or by 0.3 for an early metal's d and 0.7 for a metal's p."}, "notes": ["Our DFT code projects the states on free atoms' orbitals, made orthogonal by Löwdin's method, and our own script averages over energy, so counts and shares are approximate.", "A shell's centre is the mean energy of the middle 80% of its filled states, over all its element's atoms, and its marks are the means around their 10% and 90% points. Its count includes its share of the bonds, so a formally empty shell has one too.", "Energies are from the Fermi level, and states are counted down to −12 eV. A shell may have gaps between its marks, so its centre is a mean and needn't be a level. Weight in a distant band can pull a mark far out, and the centre too.", "Densities of states are of both spins, and are converged to about 5%, except beside narrow peaks and in dips. Those at the Fermi level are averaged over about 0.1 eV, so beside a steep edge they take in its tail.", "These states are calculated without spin–orbit coupling, which would split Au 5d.", "The remaining notes are on the crystal's structure and ground state.", "A real form can lie above another if it is made at high pressure or temperature. DFT can also misrank two forms, as r²SCAN puts rutile above anatase, and hcp Co above bcc."], "caution": "Some of these results are doubtful; see the notes after them.", "structure": {"cell": {"a": 4.01}, "sites": [["Cu", "1a", 0, 0, 0], ["Au", "3c", 0, 0.5, 0.5]], "relaxed_in": "r²SCAN", "starting_structure": "a measured one from the Crystallography Open Database"}, "values": {"filled_shells": {"Cu 3d": {"electrons_per_atom": 9.8, "centre_eV": -2.3, "lower_mark_eV": -4.0, "upper_mark_eV": -1.7}, "Au 5d": {"electrons_per_atom": 9.7, "centre_eV": -4.65, "lower_mark_eV": -6.6, "upper_mark_eV": -2.4}}, "states_at_the_fermi_level_per_eV_per_atom": 0.27, "mean_states_per_eV_per_atom_in_ranges_from_the_fermi_level": {"−1.5 to 0 eV": 0.29, "−0.3 to 0 eV": 0.23, "0 to 0.3 eV": 0.27, "0 to 1.5 eV": 0.27}, "shares_at_the_fermi_level_percent": {"Au 5d": 27, "Cu 3d": 6, "the rest": 67}, "states_at_the_fermi_level_per_eV_per_atom_of_its_element": {"Cu 3d": 0.064, "Au 5d": 0.097}}, "ground_state": {"method": "r²SCAN", "program": "our DFT code", "energy_above_hull_meV_per_atom": 13, "magnetic_order": "none"}, "notes_on_the_results": {"notes": ["Within 1.5 eV of the Fermi level the density of states, per eV and atom and averaged over about 0.1 eV, is highest (0.40) at the lower end of that range. Within 1.5 eV of the Fermi level it is lowest (0.19) at −0.30 eV.", "The rest of the states lies in shells that aren't named, such as most elements' outer s, or in no orbital, as between the atoms. At the Fermi level it is so large that the named shells are a poor description. Most metals' empty p shells aren't projected on, so their neighbours' counts and shares take in part of that weight.", "The remaining notes are on the crystal's structure and ground state.", "Another structure of this formula, one from Alexandria in space group P4/mmm, lies 10 meV per atom below the crystal."]}, "run_times": {"this_property": ["Our DFT code, r²SCAN single point with density of states (4 atoms, 9×9×9 k-mesh, 16×16×16 k-mesh for the density of states): 6 s on 4 vCPUs (AMD EPYC)."]}}